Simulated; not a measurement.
{"step": "Al(C2H5)3Cl* → Al(C2H5)2Cl* + C2H5*", "face": "Ni₂Al₃(10-11)", "about": "Part of a network of reactions for the thermal atomic layer deposition of Ni2Al3 on itself. The slab was cut from the crystal at rev-vdW-DF2's lattice (a = 4.023, c = 4.895 Å), and is 8.5 Å thick, with its lowest 56% of atoms held and Al outermost. In rev-vdW-DF2 it had the lowest surface energy of 27 endings of 9 low-index faces that aren't polar, each in its smallest cell, at chemical potentials midway between those of the film's equilibria with its two neighbouring solids. In rev-vdW-DF2's tests of this slab with Cl, CO and an adatom, a finer k-mesh than the energies' moved an energy of adsorption by up to 0.01 eV (0.9%), a wider cell (where the site was the same) by 0.01 eV (0.9%), and more held layers by 0.04 eV (2.9%), where the percentages are of those energies' mean size.", "method": "Plane-wave PAW DFT in our DFT code. rev-vdW-DF2 made the structures and vibrations, from starts that learned potentials proposed, and r²SCAN+rVV10, optB88-vdW and RPBE are single points on those structures. optB88-vdW is close kin to rev-vdW-DF2, so their agreement shows little, and RPBE has no dispersion, so it binds large fragments too weakly. A star marks what is adsorbed. Each fragment is alone in its cell on a clean face, where a film that grows is crowded and rough. Energies are electronic, with no zero-point energy unless they say so. The slab is Al60Ni30, with its lowest 50 atoms held, in a cell of 1.21 nm² by 27.5 Å, with a dipole correction. Its k-mesh is 2×2 shifted for structures and 3×3 for energies, which are extrapolated from a Gaussian smearing of 0.2 eV. Each energy had a search for lower electronic states. rev-vdW-DF2's also tested for a magnet, and the other methods have spin only where it found one. Wavenumbers are with the slab held still, so by the reduced mass the stretch of a bond to one of its atoms is too low, by up to about half where that atom is much the lighter. Reactants and products are each at their lowest found, and apart, from runs that aren't among those timed here. Atoms count as bonded within 1.22 times the sum of their covalent radii plus 0.1 Å, and hollows of different stacking aren't told apart.", "search": "The learned potential PET-MAD began 18 scans and 40 guesses with the bonds half made, and refined the lowest, which it also tried at 24 other places. Another learned potential climbed from 32 copies of the lowest tops. DFT tried 3 of the lowest paths, and a lower one may exist. Moves between sites and conformers are taken to be faster than the step. One calculator jumped between all these structures, which is the likely cause of any warning on its trajectory's energy.", "known_errors": ["Against 15 barriers of small molecules on Ru, Rh, Ir and NiAl, derived from measurements (three are those of functionals that match molecular beams, one of them RPBE), the mean absolute error was 0.41 eV (46% of the mean size) in rev-vdW-DF2, 0.50 (55%) in r²SCAN+rVV10, 0.35 (39%) in optB88-vdW and 0.16 (18%) in RPBE. On average rev-vdW-DF2 put the 7 from the gas 0.56 eV (77%) too low, the 5 splittings on the surface 0.29 eV (31%) too low and the 3 recombinations 0.28 eV (22%) too high. In rev-vdW-DF2, 29 differences between them of over 0.2 eV (0.87 on average) were 58% off, and 86% had the right sign. So rev-vdW-DF2 missed our pass mark (0.2 eV and 25%, with differences under 50% off and 85% right in sign). RPBE met it. Trends between faces are barely tested. No measured case had a halogen, a precursor or a large ligand, or was on Mo or a silicide.", "In all 26 whole reactions that were checked against tabulated enthalpies (of metal halides, carbonyls and RuO₄), all four methods put the way from the gaseous precursor to the film too far uphill, by a mean 1.6 to 1.9 eV a molecule (47% to 57% of the mean size). Their spread doesn't show this error, and how it's shared among the steps is unknown.", "A random 162 steps were searched again on PET-MAD alone, about three times as hard and from another seed. In rev-vdW-DF2 its top was over 0.1 eV lower (about 14% of a typical barrier) in 24, and that much higher in 11. Only 10 of the lower ones were converged saddles that lead to the products, and those were at most 0.5 eV lower.", "As a test of the program alone, VASP made r²SCAN+rVV10 single points on the same structures for 1099 steps of smaller fragments without spin. Its barriers differed from our DFT code's by a mean 0.004 eV (0.6% of their mean size), and by at most 0.03."], "outcome": "The top is a saddle that was converged on DFT's forces, with a negative curvature along its mode. DFT relaxations from its two sides gave the structures before and after it. Those could stop at 0.05 eV/Å, so either may be a shelf and no true minimum.", "top_above_the_reactants_eV": {"rev-vdW-DF2": 0.37, "r²SCAN+rVV10": 0.49, "optB88-vdW": 0.37, "RPBE": 0.34, "range": "0.15 eV, 38% of their mean size (0.12 eV without RPBE)"}, "reaction_energy_eV": {"rev-vdW-DF2": -0.74, "r²SCAN+rVV10": -0.68, "optB88-vdW": -0.75, "RPBE": -0.76, "range": "0.08 eV, 11% of their mean size (0.07 eV without RPBE)", "signs": "agree"}, "rates": {"about": "By transition-state theory, at kT/h over the highest in free energy of the top and the two sides, with no tunnelling, diffusion or count of equivalent paths. Where two fragments meet, a constant is per site, and is to be multiplied by both coverages. The adsorbate's atoms vibrate harmonically on a rigid slab, with imaginary modes and those under 50 cm⁻¹ raised to that, which understates the entropy of what is loosely bound.", "°C": [200, 300, 400], "forward": {"rev-vdW-DF2_zero_point_change_to_the_top_eV": -0.02, "rev-vdW-DF2_prefactor_over_the_top_at_300_°C_per_s": "7.8e+12", "log10_rate_constant_per_s": {"rev-vdW-DF2": [9.1, 9.8, 10.3], "r²SCAN+rVV10": [7.9, 8.8, 9.4], "optB88-vdW": [9.2, 9.8, 10.3], "RPBE": [9.5, 10.1, 10.5], "range": [1.6, 1.3, 1.1], "range_without_RPBE": [1.3, 1.0, 0.9]}}, "backward": {"rev-vdW-DF2_zero_point_change_to_the_top_eV": 0.03, "rev-vdW-DF2_prefactor_over_the_top_at_300_°C_per_s": "3.3e+12", "log10_rate_constant_per_s": {"rev-vdW-DF2": [0.3, 2.5, 4.0], "r²SCAN+rVV10": [-0.3, 2.0, 3.5], "optB88-vdW": [0.3, 2.4, 3.9], "RPBE": [0.5, 2.6, 4.1], "range": [0.8, 0.6, 0.6], "range_without_RPBE": [0.6, 0.5, 0.5]}}}, "in_rev-vdW-DF2": {"apart": {"Al(C2H5)3Cl*": "C to 1 Al; Cl to 1 Al", "Al(C2H5)2Cl*": "Al to 1 Al; Cl to 1 Al", "C2H5*": "C to 1 Al"}, "along_the_path": {"before": {"eV_against_the_top_on_the_structures_mesh": -0.32, "parting_Al1–C2_Å": 2.39, "bonded": "C to 1 Al; Cl to 1 Al"}, "top": {"eV_against_the_top_on_the_structures_mesh": 0.0, "parting_Al1–C2_Å": 3.24, "bonded": "C to 1 Al; Cl to 1 Al"}, "after": {"eV_against_the_top_on_the_structures_mesh": -0.79, "parting_Al1–C2_Å": 4.02, "bonded": "Al to 2 Al; C to 1 Al (×2); Cl to 1 Al"}}, "at_the_top": {"bonds_to_the_slab_Å": {"C2–Al(s)": [2.02], "Cl23–Al(s)": [2.5]}, "own_bonds_Å": {"C2–C5": 1.53, "Al1–C9": 1.98, "C9–C12": 1.54, "Al1–C16": 1.97, "C16–C19": 1.53, "Al1–Cl23": 2.25}, "bader_charge_e": -0.99, "bader_charges_e": {"Al1": 2.12, "C2": -0.62, "C5": 0.02, "C9": -0.67, "C12": 0.02, "C16": -0.67, "C19": 0.04, "Cl23": -0.9}, "work_function_eV": {"clean": 3.87, "with_it": 3.6}, "largest_move_of_a_slab_atom_Å": 0.43, "wavenumbers_cm-1": "62i 26 37 44 52 59 66 82 85 101 114 117 130 169 199 216 223 230 255 286 329 455 534 578 601 615 636 873 890 899 903 925 940 963 991 997 1108 1155 1178 1199 1200 1215 1346 1357 1367 1383 1384 1393 1425 1434 1439 1446 1448 1455 2840 2885 2889 2891 2904 2908 2930 2936 2941 2943 2956 2962 2975 2985 2999", "structure_Å": "Al1 0.00 0.00 3.50; C2 -1.59 2.54 2.28; H3 -1.97 1.56 2.61; H4 -0.50 2.57 2.51; C5 -2.30 3.66 3.05; H6 -1.91 4.65 2.75; H7 -2.17 3.58 4.14; H8 -3.38 3.66 2.84; C9 -0.37 -1.94 3.53; H10 -0.86 -2.29 2.60; H11 -1.11 -2.09 4.34; C12 0.90 -2.75 3.80; H13 1.63 -2.67 2.98; H14 0.68 -3.83 3.93; H15 1.42 -2.42 4.72; C16 -0.28 1.09 5.12; H17 -1.35 1.34 5.20; H18 -0.09 0.39 5.95; C19 0.58 2.36 5.29; H20 1.65 2.12 5.27; H21 0.39 3.09 4.49; H22 0.37 2.86 6.25; Cl23 1.94 0.63 2.54; Al(s) -1.72 2.49 0.27; Al(s) 1.60 0.29 0.09"}}, "run_times": ["a search for a fragment's poses with the learned potential PET-MAD (113 atoms): 1,493 s on 16 vCPUs (Intel Xeon).", "a search for a step's saddles with the learned potential PET-MAD (113 atoms): 2,356 s on 16 vCPUs (AMD EPYC).", "rev-vdW-DF2 search for a saddle and its ends in our DFT code, with the learned potential PET-MAD choosing the steps, 2 runs (113 atoms): 544 to 1,811 s each on 16 vCPUs (Intel Xeon).", "rev-vdW-DF2 relaxation of a slab in our DFT code (90 atoms): 31 s on 16 vCPUs (AMD EPYC).", "rev-vdW-DF2 single point on a slab in our DFT code, with a search for lower electronic states, 3 runs (90 to 113 atoms): 22 to 587 s each on 16 vCPUs (AMD EPYC, Intel Xeon).", "r²SCAN+rVV10 single point on a slab in our DFT code, with a search for lower electronic states, 2 runs (90 to 113 atoms): 209 to 258 s each on 16 vCPUs (Intel Xeon).", "optB88-vdW single point on a slab in our DFT code, with a search for lower electronic states, 2 runs (90 to 113 atoms): 123 to 140 s each on 16 vCPUs (Intel Xeon).", "RPBE single point on a slab in our DFT code, with a search for lower electronic states, 2 runs (90 to 113 atoms): 33 to 205 s each on 16 vCPUs (AMD EPYC, Intel Xeon).", "searches for saddles and their ends with a learned potential, and not DFT (113 atoms): 30 s on one shared H100.", "rev-vdW-DF2 force constants of an adsorbate by finite differences in our DFT code, 4 runs (113 atoms): 617 to 850 s each on 16 vCPUs (AMD EPYC, Intel Xeon)."]}